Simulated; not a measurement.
{"material": "amorphous Zr₇₁Si₁₅Ti₁₄ oxide", "family": "amorphous high-κ oxides", "design": {"base": "Zr", "second": "Si", "second_percent": 15, "third": "Ti", "third_percent": 14, "fourth": null, "fourth_percent": 0, "nitrogen": 0}, "nominal_atomic_percent": {"O": 66.67, "Si": 5.0, "Ti": 4.67, "Zr": 23.67}, "method": "One cell of this glass, which learned potentials quenched from the melt and DFT then relaxed. One cell's values scatter about the glass's. Springs kept the hot anions from pairing. So fast a quench leaves more disorder than a real glass has, and the composition may really crystallise or unmix. VASP then calculated the cells in r²SCAN+rVV10 at one k-point, without spin. A cell counts as relaxed if no force is over 0.15 eV/Å. A learned potential proposes how the ions follow a strain or a field, and directions in which it slides are pinned. That can leave one cell's modulus a fifth too high. The moduli are Voigt's averages, an upper bound. Neighbours are counted within 1.32 times the cation's usual distance to its three nearest anions, and their means are over the cations. The mean bond length averages each kind of bond's median. The formation energy is from the elements' crystals and molecules, whose runs had their own cutoff and k-meshes, with no correction. The electrons' responses are plain r²SCAN's. The spectrum is of independent electrons on a finer mesh, with the empty bands raised by HSE06's shift. Tauc's line is fitted where α is 30,000 to 200,000 per cm, and no gap is given where it ends well below the cells' lowest transitions. The index is at 633 nm, from ε∞ in a finite field, with that spectrum's dispersion.", "check_against_measurements": {"summary": "Against measurements on dense films and bulk glasses of oxides and oxynitrides, this method's mean error, and its root-mean-square error in a change, were: density 1% low and 5% (45 cases); Young's modulus 18% low and 21% (29 cases); index 1% high and 3% (34 cases); dielectric constant κ 3% low and 37% (76 cases); Tauc gap 13% low and 23% (31 cases, and 1 with no value). Over amorphous materials of all sorts, they were 1% high and 2% for 50 bond lengths, and 1% high and 13% for 53 coordination numbers. No formation energy or thermal conductivity was compared.", "properties": {"density": {"bar": "met", "least_change_taken_as_resolved": "12%"}, "Young's modulus": {"bar": "missed, with an error in a change of 21% (23% among films), against a bar of 11% and 64% for predicting no change", "least_change_taken_as_resolved": "26%"}, "refractive index": {"bar": "missed, with an error in a change of 4.1% among films, against a bar of 3.5% and 19% for predicting no change", "least_change_taken_as_resolved": "7%"}, "dielectric constant κ": {"bar": "missed, with an error in a change of 37% (45% among films), against a bar of 15% and 90% for predicting no change", "least_change_taken_as_resolved": "57%"}, "Tauc gap": {"bar": "missed, with an error in a change of 23%, against a bar of 9% and 39% for predicting no change", "least_change_taken_as_resolved": "26%"}, "mean bond length": {"bar": "missed, with an error in a change of 2.7% among films, against a bar of 2% and 22% for predicting no change", "least_change_taken_as_resolved": "4%"}, "mean coordination number": {"bar": "missed, with an error in a change of 13% (15% among films), against a bar of 10% and 69% for predicting no change", "least_change_taken_as_resolved": "17%"}}}, "known_limit": "In the comparison with measurements, five of nine films with much La or Zr had a calculated κ of 1.6 to 1.8 times the measured one, though two of LaLuO₃ had a third too little. So a rise in κ that comes from adding either may not be real.", "atoms_in_the_cell": {"O": 66, "Si": 5, "Ti": 4, "Zr": 24}, "density_g_per_cm3": 4.791, "youngs_modulus_gpa": 127.91, "mean_coordination": 6.03, "mean_bond_length_angstrom": 2.074, "formation_energy_ev_per_atom": -3.497, "static_dielectric_constant": 18.448, "refractive_index": 2.1, "tauc_gap_ev": 4.662, "bulk_modulus_gpa": 120.754, "shear_modulus_gpa": 48.324, "electronic_dielectric_constant": 4.26, "hse06_gap_between_levels_at_gamma_ev": 4.668, "failures": [], "structure_from_the_learned_potential": {"cubic_cell_side_angstrom": 10.745, "positions_angstrom": {"O": [[3.985, 7.944, 2.21], [5.268, 5.567, 3.155], [10.718, 0.479, 0.124], [5.005, 5.495, 0.552], [7.728, 6.758, 2.055], [10.604, 5.693, 2.329], [0.155, 9.833, 5.171], [2.196, 0.887, 4.93], [9.652, 3.433, 5.478], [7.307, 2.784, 6.852], [4.538, 3.084, 0.678], [8.893, 0.18, 8.876], [9.508, 5.936, 5.361], [9.758, 6.058, 10.614], [1.196, 10.237, 8.686], [2.662, 5.819, 2.028], [10.551, 8.273, 3.157], [5.88, 8.402, 0.374], [1.158, 6.538, 4.469], [2.842, 8.965, 4.132], [6.84, 0.402, 7.288], [6.567, 8.408, 6.388], [2.535, 4.796, 9.79], [6.842, 3.84, 9.377], [3.549, 3.938, 7.538], [1.76, 9.582, 1.765], [5.388, 6.073, 8.492], [8.025, 4.266, 1.278], [8.496, 9.273, 1.891], [3.741, 9.516, 6.715], [5.616, 9.271, 8.587], [4.279, 6.553, 5.775], [5.066, 1.791, 9.029], [6.692, 0.014, 10.334], [3.109, 7.616, 8.564], [6.598, 10.469, 4.653], [8.904, 5.539, 8.33], [9.851, 8.801, 10.644], [1.399, 3.407, 4.922], [0.606, 7.568, 9.078], [8.92, 0.892, 4.832], [8.856, 0.904, 2.116], [7.064, 2.682, 3.507], [10.656, 3.531, 0.112], [4.026, 10.222, 10.395], [8.448, 8.64, 4.632], [4.926, 1.631, 5.83], [2.673, 1.317, 1.835], [1.88, 1.869, 10.156], [0.244, 1.052, 6.857], [9.211, 2.825, 8.575], [6.749, 5.104, 5.692], [1.524, 5.692, 7.486], [5.751, 8.268, 3.854], [9.402, 8.181, 7.284], [2.884, 1.17, 7.386], [1.043, 3.246, 8.037], [1.883, 3.648, 1.791], [0.462, 0.722, 3.112], [1.127, 7.38, 0.802], [10.072, 3.084, 2.909], [4.059, 3.763, 4.358], [1.328, 8.133, 6.65], [4.334, 10.551, 2.995], [8.212, 2.053, 0.076], [7.887, 8.046, 9.322]], "Si": [[4.331, 9.0, 3.384], [6.874, 8.918, 4.874], [2.126, 4.38, 8.252], [1.697, 7.23, 7.941], [5.523, 9.621, 10.198]], "Ti": [[8.297, 2.751, 2.174], [9.44, 7.194, 8.997], [2.406, 0.032, 3.105], [5.146, 5.238, 4.937]], "Zr": [[3.101, 2.605, 5.872], [4.96, 4.495, 9.529], [1.032, 9.263, 10.495], [4.766, 7.616, 7.407], [9.463, 10.161, 3.463], [0.039, 1.751, 4.989], [9.477, 7.394, 1.553], [3.685, 1.453, 10.66], [8.803, 4.192, 10.171], [5.826, 6.935, 1.676], [10.432, 7.804, 5.35], [0.212, 1.551, 8.824], [8.422, 4.478, 6.643], [7.348, 1.821, 8.832], [4.731, 0.357, 7.44], [1.877, 7.578, 2.742], [6.98, 1.61, 5.203], [7.844, 9.39, 7.874], [1.72, 10.226, 6.606], [0.021, 4.807, 4.186], [3.912, 4.268, 2.199], [8.666, 10.645, 0.341], [0.688, 2.045, 1.435], [1.09, 5.232, 0.672]]}}, "structure_relaxed_by_dft": {"cubic_cell_side_angstrom": 10.743, "positions_angstrom": {"O": [[3.981, 7.918, 2.215], [5.262, 5.55, 3.158], [10.726, 0.478, 0.112], [4.97, 5.468, 0.555], [7.719, 6.758, 2.046], [10.6, 5.705, 2.336], [0.163, 9.856, 5.17], [2.208, 0.902, 4.93], [9.654, 3.431, 5.479], [7.298, 2.795, 6.857], [4.528, 3.066, 0.672], [8.897, 0.184, 8.87], [9.519, 5.941, 5.388], [9.751, 6.059, 10.627], [1.202, 10.225, 8.676], [2.651, 5.803, 2.056], [10.553, 8.284, 3.159], [5.866, 8.37, 0.359], [1.155, 6.548, 4.473], [2.848, 8.99, 4.121], [6.844, 0.407, 7.271], [6.567, 8.394, 6.383], [2.504, 4.81, 9.8], [6.836, 3.85, 9.381], [3.565, 3.929, 7.58], [1.773, 9.585, 1.753], [5.366, 6.066, 8.495], [8.008, 4.253, 1.282], [8.489, 9.292, 1.891], [3.747, 9.515, 6.706], [5.624, 9.267, 8.572], [4.28, 6.548, 5.762], [5.074, 1.787, 9.032], [6.682, 10.743, 10.334], [3.113, 7.639, 8.564], [6.572, 10.469, 4.666], [8.895, 5.558, 8.343], [9.859, 8.796, 10.647], [1.4, 3.41, 4.932], [0.61, 7.539, 9.085], [8.913, 0.899, 4.819], [8.921, 0.934, 2.087], [7.051, 2.681, 3.508], [10.642, 3.523, 0.117], [4.011, 10.195, 10.365], [8.452, 8.661, 4.637], [4.922, 1.65, 5.838], [2.661, 1.315, 1.834], [1.889, 1.878, 10.138], [0.256, 1.065, 6.857], [9.214, 2.85, 8.56], [6.765, 5.108, 5.683], [1.554, 5.697, 7.471], [5.762, 8.268, 3.837], [9.407, 8.189, 7.294], [2.887, 1.167, 7.397], [1.053, 3.244, 8.022], [1.87, 3.639, 1.784], [0.472, 0.708, 3.114], [1.139, 7.378, 0.807], [10.079, 3.083, 2.926], [4.048, 3.763, 4.368], [1.321, 8.14, 6.654], [4.343, 10.546, 2.937], [8.202, 2.051, 0.053], [7.884, 8.073, 9.326]], "Si": [[4.341, 9.002, 3.366], [6.872, 8.917, 4.872], [2.126, 4.384, 8.259], [1.705, 7.235, 7.94], [5.518, 9.598, 10.186]], "Ti": [[8.296, 2.754, 2.191], [9.437, 7.201, 9.012], [2.397, 0.029, 3.103], [5.153, 5.224, 4.938]], "Zr": [[3.097, 2.609, 5.885], [4.939, 4.459, 9.519], [1.055, 9.248, 10.488], [4.773, 7.607, 7.399], [9.476, 10.168, 3.455], [0.04, 1.746, 4.991], [9.468, 7.397, 1.562], [3.673, 1.428, 10.675], [8.795, 4.19, 10.166], [5.802, 6.904, 1.665], [10.43, 7.811, 5.353], [0.207, 1.555, 8.822], [8.437, 4.485, 6.65], [7.328, 1.834, 8.828], [4.731, 0.357, 7.441], [1.885, 7.569, 2.741], [6.973, 1.61, 5.22], [7.851, 9.397, 7.865], [1.726, 10.226, 6.607], [0.033, 4.803, 4.197], [3.9, 4.239, 2.21], [8.665, 10.648, 0.324], [0.663, 2.042, 1.432], [1.083, 5.237, 0.676]]}}, "run_times": ["melt and quench on the learned potential PET-MAD-S 1.6 (with VASP's single points, to correct its pressure), 6 runs (99 to 102 atoms): 4,542 to 6,362 s each on 4 vCPUs (AMD EPYC, Intel Xeon).", "r²SCAN+rVV10 relaxation in VASP, 6 runs (99 to 102 atoms): 411 to 1,096 s each on 16 vCPUs (AMD EPYC, Intel Xeon).", "r²SCAN response to a field in VASP, 4 runs (99 to 102 atoms): 910 to 2,639 s each on 16 vCPUs (AMD EPYC, Intel Xeon).", "r²SCAN+rVV10 force constants in VASP, 4 runs (99 to 102 atoms): 492 to 772 s each on 16 vCPUs (AMD EPYC, Intel Xeon).", "r²SCAN+rVV10 elastic constants in VASP, 5 runs (99 to 102 atoms): 675 to 1,701 s each on 16 vCPUs (AMD EPYC, Intel Xeon).", "HSE06 levels in VASP, 4 runs (99 to 102 atoms): 115 to 286 s each on 16 vCPUs (AMD EPYC, Intel Xeon).", "r²SCAN optical spectrum in VASP, 4 runs (99 to 102 atoms): 629 to 1,255 s each on 16 vCPUs (AMD EPYC, Intel Xeon).", "r²SCAN+rVV10 elastic constants in VASP, with no result: 1,031 s on 16 vCPUs (Intel Xeon)."]}